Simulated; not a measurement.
{"formula": "Na2SnGeO5", "space_group": "P4/nmm", "property": "spin–orbit splittings at the band edges", "method": {"name": "r²SCAN with spin–orbit coupling", "program": "dft", "known_error": "In our tests on 11 semiconductors with no atom heavier than tellurium, r²SCAN's split-off energies were typically 5% under the measured ones (in Carrier and Wei, arXiv:cond-mat/0403409), while its gaps are usually too narrow, and its spin splittings have had only one test against measurement (Sakano et al., arXiv:1205.3005)."}, "notes": ["The bands, and so the gap, were made self-consistent with spin–orbit coupling, with no atom moved.", "The crystal has an inversion, which with time reversal keeps every level twofold, so no band's spins are split.", "Coordinates of k are in the reciprocal axes of the conventional cell.", "The remaining notes are on the crystal's structure and ground state.", "The gap in r²SCAN is typically 20 to 30% too narrow, by our tests."], "structure": {"origin_choice": 2, "cell": {"a": 6.686, "c": 5.274}, "sites": [["Na", "4d", 0, 0, 0], ["Sn", "2c", 0.25, 0.25, 0.4446], ["Ge", "2b", 0.75, 0.25, 0.5], ["O", "2c", 0.25, 0.25, 0.8099], ["O", "8i", 0.25, 0.5391, 0.3034]], "relaxed_in": "r²SCAN", "starting_structure": "a calculated one from the Open Quantum Materials Database"}, "values": {"r²SCAN_gap_without_the_coupling_eV": 2.66, "r²SCAN_gap_with_the_coupling_eV": 2.65, "valence_top_at": "near k = (0, 0, 0.42)", "conduction_bottom_at": "Γ", "valence_spin_splitting_meV": 0, "valence_spin_splitting_coefficient_α_eV_Å": 0, "conduction_spin_splitting_meV": 0, "conduction_spin_splitting_coefficient_α_eV_Å": 0}, "ground_state": {"method": "r²SCAN", "program": "dft", "energy_above_hull_meV_per_atom": 45, "magnetic_order": "none"}, "notes_on_the_results": {"notes": ["Without the coupling, neither edge is a threefold level that lies clear of the other bands, so no split-off energy is given."]}, "run_times": {"this_property": ["r²SCAN+SOC single point with band energies (18 atoms, 48 k-points, with a search for the band edges over many further k-points): 16 s on 16 vCPUs (Intel Xeon)."]}}